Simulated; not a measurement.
{"formula": "SnS", "space_group": "Pnma", "property": "the cohesive energy", "method": {"name": "diffusion Monte Carlo on cohesion, starting from the crystal as relaxed in r²SCAN+rVV10", "program": "QMCPACK 4.4.0; Quantum ESPRESSO 7.5", "as_run": ["QMCPACK calculated the energy by diffusion Monte Carlo, with the nodes of LDA's orbitals, for the structure that r²SCAN+rVV10 relaxed, and moved no atom."], "by_quantity": ["cohesive energy: diffusion Monte Carlo"], "in_general": "Fixed-node diffusion Monte Carlo on LDA's orbitals with ccECP pseudopotentials, extrapolated from two supercells and two time steps, without vibrations or spin–orbit coupling. In our tests this set-up missed twelve simple crystals' measurements without zero-point energy (Goldzak et al., 2022) by 0.05 eV per atom on average and 0.12 at most. r²SCAN's average was 0.06. This set-up missed some compounds of Ti or later groups' metals by up to 0.8. Quantum ESPRESSO gives the crystal's orbitals and size corrections, and QMCPACK its energy. The free atoms are QMCPACK's on PySCF's orbitals, or PySCF's alone for H, Li, Be, Na and Mg. Our own scripts extrapolate the energies.", "caveats": ["In our tests, compounds of Ga, Ge, In, Sn, Pb and Bi, whose pseudopotentials have the outer d shell in the core, were bound from 0.5 eV too strongly to 1.2 too weakly for each such atom, so the cohesive energy of SnS may be off by up to 0.60 eV per atom, beyond its error.", "Spin–orbit coupling, which is left out, lowers the free atoms by about 0.16 eV per atom, by measured or calculated levels, so the cohesive energy of SnS is too high by up to about that much, here and in a functional alike.", "The error is that of the walks' statistics and of the extrapolation from two supercells to an endless crystal, with an allowance for the fixed nodes and the pseudopotentials. That allowance, 0.06 eV per atom, mostly cancels between two forms of one formula. But a run scatters by about 0.02, or about its statistical error where that is larger, and such scatter doesn't cancel."]}, "notes": ["QMCPACK calculated the energy by diffusion Monte Carlo, with the nodes of LDA's orbitals, for the structure that r²SCAN+rVV10 relaxed, and moved no atom.", "The error is that of the walks' statistics and of the extrapolation from two supercells to an endless crystal, with an allowance for the fixed nodes and the pseudopotentials. That allowance, 0.06 eV per atom, mostly cancels between two forms of one formula. But a run scatters by about 0.02, or about its statistical error where that is larger, and such scatter doesn't cancel. The statistical error is a chosen aim, which longer walks would lower."], "structure": {"cell": {"a": 11.177, "b": 3.956, "c": 4.444}, "sites": [["Sn", "4c", 0.1186, 0.25, 0.1289], ["S", "4c", 0.3501, 0.25, 0.0154]], "relaxed_in": "r²SCAN+rVV10", "starting_structure": "a measured one from the Crystallography Open Database"}, "values": {"cohesive_energy_by_diffusion_Monte_Carlo_in_eV_per_atom": 3.66, "correction_by_diffusion_Monte_Carlo_to_the_cohesive_energy_in_eV_per_atom": null}, "notes_on_the_results": {"notes": ["Cohesive energy by diffusion Monte Carlo: 3.66 ± 0.07 eV per atom, from free atoms with the same pseudopotentials, without zero-point motion.", "r²SCAN+rVV10 itself gives 3.79 eV per atom. The difference, −0.13, doesn't count as a correction, since this set-up may have a larger error for such a compound.", "The walks were in supercells of 16 and 48 atoms at a time step of 0.025 Ha⁻¹, and in the smaller at 0.05 too. Their cohesive energies were first corrected in LDA, by +0.007 and −0.054 eV per atom for their k-points, and by −0.348 and −0.116 for their size, after Kwee, Zhang and Krakauer (2008). The extrapolation to an endless crystal then changes the larger's by +0.007, and that to no time step by +0.007. The walks' statistics alone give an error of 0.023. In our tests, compounds of Ga, Ge, In, Sn, Pb and Bi, whose pseudopotentials have the outer d shell in the core, were bound from 0.5 eV too strongly to 1.2 too weakly for each such atom, so the cohesive energy of SnS may be off by up to 0.60 eV per atom, beyond its error. Spin–orbit coupling, which is left out, lowers the free atoms by about 0.16 eV per atom, by measured or calculated levels, so the cohesive energy of SnS is too high by up to about that much, here and in a functional alike."], "on_the_method": {"uncertainty_of_the_calculation": {"cohesive energy": "0.07 eV per atom"}}}, "run_times": {"this_calculation": ["Quantum ESPRESSO, LDA ground states without and with the KZK finite-size correction (8 atoms, 72 k-points, 110 Ry cutoff): 4.3 min on 16 vCPUs (Intel Xeon)."]}}